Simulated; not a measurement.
{"step": "IrF2* → IrF* + F*", "face": "IrAl(110)", "about": "Part of a network of reactions for the thermal atomic layer deposition of IrAl on itself. The slab was cut from the crystal at rev-vdW-DF2's lattice (a = 3.006 Å), and is 6.5 Å thick, with its lowest 50% of atoms held and Al and Ir outermost. In rev-vdW-DF2 it had the lowest surface energy, by only 1 to 3%, of 8 endings of 5 low-index faces that aren't polar, each in its smallest cell, at chemical potentials midway between those of the film's equilibria with its two neighbouring solids. In rev-vdW-DF2's tests of this slab with Cl, CO and an adatom, a finer k-mesh than the energies' moved an energy of adsorption by up to 0.04 eV (2.2%), a wider cell (where the site was the same) by 0.02 eV (1.0%), and more held layers by 0.08 eV (4.1%), where the percentages are of those energies' mean size.", "method": "Plane-wave PAW DFT in our DFT code. rev-vdW-DF2 made the structures and vibrations, from starts that learned potentials proposed, and r²SCAN+rVV10, optB88-vdW and RPBE are single points on those structures. optB88-vdW is close kin to rev-vdW-DF2, so their agreement shows little, and RPBE has no dispersion, so it binds large fragments too weakly. A star marks what is adsorbed. Each fragment is alone in its cell on a clean face, where a film that grows is crowded and rough. Energies are electronic, with no zero-point energy unless they say so. The slab is Al32Ir32, with its lowest 32 atoms held, in a cell of 1.02 nm² by 22.5 Å, with a dipole correction. Its k-mesh is 2×2 shifted for structures and 3×3 for energies, which are extrapolated from a Gaussian smearing of 0.2 eV. Each energy had a search for lower electronic states. rev-vdW-DF2's also tested for a magnet, and the other methods have spin only where it found one. Wavenumbers are with the slab held still, so by the reduced mass the stretch of a bond to one of its atoms is too low, by up to about half where that atom is much the lighter. Reactants and products are each at their lowest found, and apart, from runs that aren't among those timed here. Atoms count as bonded within 1.22 times the sum of their covalent radii plus 0.1 Å, and hollows of different stacking aren't told apart.", "search": "The learned potential PET-MAD began 18 scans and 40 guesses with the bonds half made, and refined the lowest, which it also tried at 24 other places. Another learned potential climbed from 32 copies of the lowest tops. DFT tried 2 of the lowest paths, and a lower one may exist. Moves between sites and conformers are taken to be faster than the step. One calculator jumped between all these structures, which is the likely cause of any warning on its trajectory's energy.", "known_errors": ["Against 15 barriers of small molecules on Ru, Rh, Ir and NiAl, derived from measurements (three are those of functionals that match molecular beams, one of them RPBE), the mean absolute error was 0.41 eV (46% of the mean size) in rev-vdW-DF2, 0.50 (55%) in r²SCAN+rVV10, 0.35 (39%) in optB88-vdW and 0.16 (18%) in RPBE. On average rev-vdW-DF2 put the 7 from the gas 0.56 eV (77%) too low, the 5 splittings on the surface 0.29 eV (31%) too low and the 3 recombinations 0.28 eV (22%) too high. In rev-vdW-DF2, 29 differences between them of over 0.2 eV (0.87 on average) were 58% off, and 86% had the right sign. So rev-vdW-DF2 missed our pass mark (0.2 eV and 25%, with differences under 50% off and 85% right in sign). RPBE met it. Trends between faces are barely tested. No measured case had a halogen, a precursor or a large ligand, or was on Mo or a silicide.", "In all 26 whole reactions that were checked against tabulated enthalpies (of metal halides, carbonyls and RuO₄), all four methods put the way from the gaseous precursor to the film too far uphill, by a mean 1.6 to 1.9 eV a molecule (47% to 57% of the mean size). Their spread doesn't show this error, and how it's shared among the steps is unknown.", "A random 162 steps were searched again on PET-MAD alone, about three times as hard and from another seed. In rev-vdW-DF2 its top was over 0.1 eV lower (about 14% of a typical barrier) in 24, and that much higher in 11. Only 10 of the lower ones were converged saddles that lead to the products, and those were at most 0.5 eV lower.", "As a test of the program alone, VASP made r²SCAN+rVV10 single points on the same structures for 1099 steps of smaller fragments without spin. Its barriers differed from our DFT code's by a mean 0.004 eV (0.6% of their mean size), and by at most 0.03."], "outcome": "The top is a saddle that was converged on DFT's forces, with a negative curvature along its mode. DFT relaxations from its two sides gave the structures before and after it. Those could stop at 0.05 eV/Å, so either may be a shelf and no true minimum.", "top_above_the_reactants_eV": {"rev-vdW-DF2": 0.52, "r²SCAN+rVV10": 0.64, "optB88-vdW": 0.43, "RPBE": 0.48, "range": "0.21 eV, 41% of their mean size (0.21 eV without RPBE)"}, "reaction_energy_eV": {"rev-vdW-DF2": -0.47, "r²SCAN+rVV10": -0.38, "optB88-vdW": -0.5, "RPBE": -0.63, "range": "0.25 eV, 51% of their mean size (0.12 eV without RPBE)", "signs": "agree"}, "rates": {"about": "By transition-state theory, at kT/h over the highest in free energy of the top and the two sides, with no tunnelling, diffusion or count of equivalent paths. Where two fragments meet, a constant is per site, and is to be multiplied by both coverages. The adsorbate's atoms vibrate harmonically on a rigid slab, with imaginary modes and those under 50 cm⁻¹ raised to that, which understates the entropy of what is loosely bound.", "°C": [200, 300, 400], "forward": {"rev-vdW-DF2_zero_point_change_to_the_top_eV": -0.03, "rev-vdW-DF2_prefactor_over_the_top_at_300_°C_per_s": "1.0e+13", "log10_rate_constant_per_s": {"rev-vdW-DF2": [7.8, 8.7, 9.4], "r²SCAN+rVV10": [6.5, 7.7, 8.5], "optB88-vdW": [8.8, 9.5, 10.1], "RPBE": [8.2, 9.1, 9.7], "range": [2.3, 1.8, 1.6], "range_without_RPBE": [2.3, 1.8, 1.6]}}, "backward": {"rev-vdW-DF2_zero_point_change_to_the_top_eV": -0.01, "rev-vdW-DF2_prefactor_over_the_top_at_300_°C_per_s": "1.1e+12", "log10_rate_constant_per_s": {"rev-vdW-DF2": [1.6, 3.4, 4.7], "r²SCAN+rVV10": [1.3, 3.1, 4.5], "optB88-vdW": [2.3, 4.0, 5.2], "RPBE": [0.3, 2.4, 3.8], "range": [2.0, 1.6, 1.4], "range_without_RPBE": [1.0, 0.9, 0.7]}}}, "in_rev-vdW-DF2": {"apart": {"IrF2*": "Ir to 2 Al and 2 Ir; F to 1 Al (×2)", "IrF*": "Ir to 2 Al and 2 Ir", "F*": "F to 1 Al"}, "along_the_path": {"before": {"eV_against_the_top_on_the_structures_mesh": -0.54, "parting_Ir1–F2_Å": 2.02, "bonded": "Ir to 2 Al and 2 Ir; F to 1 Al (×2)"}, "top": {"eV_against_the_top_on_the_structures_mesh": 0.0, "parting_Ir1–F2_Å": 2.31, "bonded": "Ir to 2 Al and 2 Ir; F to 1 Al (×2)"}, "after": {"eV_against_the_top_on_the_structures_mesh": -0.48, "parting_Ir1–F2_Å": 2.95, "bonded": "Ir to 2 Al and 2 Ir; F to 1 Al (×2)"}}, "at_the_top": {"bonds_to_the_slab_Å": {"Ir1–Al(s)": [2.46, 3.04], "Ir1–Ir(s)": [2.56, 2.56], "F2–Al(s)": [1.77], "F3–Al(s)": [1.87]}, "own_bonds_Å": {"Ir1–F2": 2.31, "Ir1–F3": 2.04}, "bader_charge_e": -1.57, "bader_charges_e": {"Ir1": -0.01, "F2": -0.83, "F3": -0.73}, "work_function_eV": {"clean": 5.22, "with_it": 5.29}, "d_band_centre_of_the_bonded_atoms_when_clean_eV": -1.69, "largest_move_of_a_slab_atom_Å": 0.77, "wavenumbers_cm-1": "156i 73 90 93 149 183 256 434 457", "structure_Å": "Ir1 0.00 0.00 1.86; F2 1.87 -1.32 2.15; F3 -1.58 1.12 2.52; Al(s) -1.75 1.24 0.66; Al(s) 2.19 -1.55 0.43; Ir(s) 1.23 0.91 -0.20; Ir(s) -0.45 -1.46 -0.20"}}, "notes_on_the_results": {"doubts": ["The top moves an atom of the slab by 0.77 Å, so it doesn't simply lie on the face as that was cut."]}, "run_times": ["a search for a fragment's poses with the learned potential PET-MAD (67 atoms): 294 s on 16 vCPUs (AMD EPYC).", "a search for a step's saddles with the learned potential PET-MAD (67 atoms): 266 s on 16 vCPUs (AMD EPYC).", "rev-vdW-DF2 search for a saddle and its ends in our DFT code, with the learned potential PET-MAD choosing the steps, 2 runs (67 atoms): 211 to 244 s each on 16 vCPUs (AMD EPYC).", "rev-vdW-DF2 relaxation of a slab in our DFT code (64 atoms): 18 s on 16 vCPUs (AMD EPYC).", "rev-vdW-DF2 single point on a slab in our DFT code, with a search for lower electronic states, 3 runs (64 to 67 atoms): 18 to 173 s each on 16 vCPUs (AMD EPYC).", "r²SCAN+rVV10 single point on a slab in our DFT code, with a search for lower electronic states, 2 runs (64 to 67 atoms): 67 to 118 s each on 16 vCPUs (AMD EPYC, Intel Xeon).", "optB88-vdW single point on a slab in our DFT code, with a search for lower electronic states, 2 runs (64 to 67 atoms): 24 to 35 s each on 16 vCPUs (AMD EPYC).", "RPBE single point on a slab in our DFT code, with a search for lower electronic states, 2 runs (64 to 67 atoms): 18 to 21 s each on 16 vCPUs (AMD EPYC).", "searches for saddles and their ends with a learned potential, and not DFT (67 atoms): 21 s on one shared H100.", "rev-vdW-DF2 force constants of an adsorbate by finite differences in our DFT code (67 atoms): 171 s on 16 vCPUs (AMD EPYC)."]}